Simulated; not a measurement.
{"material": "amorphous B₄₇N₂₉Si₂₄ at 2.443 g/cm³", "family": "covalent amorphous films", "design": {"base": "B", "second": "Si", "second_percent": 24, "third": "N", "third_percent": 29, "fourth": null, "fourth_percent": 0, "packing": 87}, "nominal_atomic_percent": {"B": 47.0, "N": 29.0, "Si": 24.0}, "method": "One cell of this glass, which learned potentials quenched from the melt and DFT then relaxed. One cell's values scatter about the glass's. Springs hindered gas molecules from forming while it was hot, and where there is Si they also hinder any O from bonding to C or H. The density is an input. So fast a quench leaves far more dangling bonds than a real film has, and the composition may really crystallise or unmix. VASP then calculated the cells in r²SCAN+rVV10 at one k-point, without spin. A cell counts as relaxed if no force is over 0.15 eV/Å. A learned potential proposes how the ions follow a strain or a field, and directions in which it slides are pinned. That can leave one cell's modulus a fifth too high. The moduli are Voigt's averages, an upper bound. Neighbours are counted within 0.4 Å of the sum of their covalent radii but not across four-membered rings, and their means are over the atoms other than hydrogen. The mean bond length averages each kind of bond's median, and leaves out bonds to hydrogen. The formation energy is from the elements' crystals and molecules, whose runs had their own cutoff and k-meshes, with no correction. The electrons' responses are plain r²SCAN's. The spectrum is of independent electrons on a finer mesh, with the empty bands raised by HSE06's shift. The index is at 633 nm, from ε∞ in a finite field, with that spectrum's dispersion. A defect's absorption can pull a cell's index below √ε∞.", "check_against_measurements": {"summary": "Against measurements on deposited films, at their measured densities, this method's mean error, and its root-mean-square error in a change, were: Young's modulus 15% high and 31% (9 cases, and 4 with no value); index 31% high and 76% (10 cases, and 7 with no value); dielectric constant κ 4% low and 23% (13 cases, and 1 with no value). Over amorphous materials of all sorts, they were 1% high and 2% for 50 bond lengths, and 1% high and 13% for 53 coordination numbers. The index did no better than predicting no change. No formation energy or thermal conductivity was compared.", "properties": {"Young's modulus": {"bar": "missed, with an error in a change of 31%, against a bar of 22% and 143% for predicting no change", "least_change_taken_as_resolved": "37%"}, "dielectric constant κ": {"bar": "missed, with an error in a change of 23%, against a bar of 15% and 40% for predicting no change", "least_change_taken_as_resolved": "27%"}, "mean bond length": {"bar": "missed, with an error in a change of 2.7% among films, against a bar of 2% and 22% for predicting no change", "least_change_taken_as_resolved": "4%"}, "mean coordination number": {"bar": "missed, with an error in a change of 13% (15% among films), against a bar of 10% and 69% for predicting no change", "least_change_taken_as_resolved": "17%"}}, "failed": {"refractive index": "an error in a change of 76%, against a bar of 3.5% and 18% for predicting no change"}}, "atoms_in_the_cell": {"B": 47, "N": 29, "Si": 24}, "density_g_per_cm3": 2.443, "youngs_modulus_gpa": 199.351, "mean_coordination": 3.82, "mean_bond_length_angstrom": 1.778, "formation_energy_ev_per_atom": -0.335, "pressure_gpa": -2.454, "bulk_modulus_gpa": 118.321, "shear_modulus_gpa": 81.755, "electronic_dielectric_constant": 10.889, "hse06_gap_between_levels_at_gamma_ev": 1.026, "failures": [], "structure_from_the_learned_potential": {"cubic_cell_side_angstrom": 10.259, "positions_angstrom": {"B": [[6.278, 1.77, 8.086], [8.347, 6.617, 6.328], [4.862, 5.213, 1.785], [7.888, 0.645, 0.58], [0.738, 8.608, 8.959], [7.222, 8.241, 3.798], [9.368, 2.727, 0.996], [5.797, 6.018, 8.85], [6.243, 1.777, 3.033], [6.687, 2.466, 4.394], [10.164, 4.573, 7.002], [5.039, 9.343, 4.489], [7.482, 2.929, 5.809], [6.094, 4.65, 8.072], [6.822, 0.354, 7.266], [4.115, 0.276, 5.31], [4.6, 4.837, 9.058], [5.177, 5.034, 5.215], [3.081, 8.763, 2.627], [5.135, 7.462, 2.67], [6.462, 0.902, 1.59], [7.254, 9.964, 5.676], [2.586, 9.207, 5.858], [9.449, 8.952, 4.908], [9.566, 7.738, 6.644], [3.198, 6.859, 1.106], [1.361, 2.317, 1.944], [10.123, 6.22, 7.066], [9.128, 6.447, 3.98], [5.843, 3.492, 5.562], [9.511, 5.507, 8.466], [0.5, 2.653, 4.233], [10.148, 3.792, 8.524], [8.997, 4.325, 2.774], [2.647, 7.682, 6.243], [6.08, 7.678, 8.59], [3.5, 3.172, 1.059], [7.768, 1.922, 7.263], [2.888, 0.626, 1.366], [9.456, 8.759, 8.023], [3.844, 3.4, 9.616], [0.006, 0.023, 8.086], [8.588, 8.446, 0.705], [9.781, 8.695, 2.955], [0.702, 4.828, 4.202], [6.501, 3.273, 7.212], [10.18, 7.263, 8.336]], "N": [[6.544, 7.433, 2.834], [8.733, 5.692, 2.746], [3.952, 5.26, 4.441], [8.052, 7.068, 0.543], [3.828, 4.191, 2.014], [8.671, 10.073, 5.436], [8.721, 8.045, 3.872], [8.864, 1.641, 0.164], [0.808, 1.696, 3.167], [0.334, 2.053, 5.64], [2.505, 0.123, 5.255], [8.454, 3.413, 1.789], [2.701, 10.116, 2.681], [6.481, 9.158, 4.666], [8.319, 5.86, 5.099], [1.81, 0.161, 0.376], [9.828, 8.704, 1.548], [2.749, 2.109, 1.655], [4.455, 6.598, 1.754], [0.45, 6.229, 4.228], [6.252, 4.917, 1.738], [5.466, 6.393, 5.682], [1.738, 3.796, 4.51], [7.953, 9.536, 0.024], [4.274, 8.263, 3.585], [0.57, 3.127, 1.034], [0.372, 9.245, 3.982], [2.443, 7.985, 1.569], [9.817, 3.882, 3.928]], "Si": [[1.105, 8.86, 0.646], [3.364, 3.833, 3.709], [4.675, 2.044, 4.436], [3.058, 2.25, 8.081], [2.538, 7.756, 8.291], [4.79, 0.179, 0.618], [4.582, 9.037, 8.922], [1.246, 3.986, 9.898], [8.832, 4.259, 5.502], [1.593, 0.648, 9.015], [2.866, 5.8, 9.647], [1.361, 3.248, 6.462], [1.531, 0.269, 3.806], [4.684, 0.563, 7.273], [6.736, 3.225, 1.668], [7.51, 9.136, 8.597], [3.955, 6.877, 5.037], [9.518, 0.947, 6.427], [9.273, 1.965, 8.757], [7.391, 6.234, 1.884], [6.479, 6.67, 6.991], [7.817, 6.4, 9.243], [5.651, 2.208, 9.97], [0.901, 7.157, 5.609]]}}, "structure_relaxed_by_dft": {"cubic_cell_side_angstrom": 10.259, "positions_angstrom": {"B": [[6.267, 1.745, 8.102], [8.392, 6.648, 6.375], [4.848, 5.223, 1.782], [7.877, 0.591, 0.6], [0.654, 8.855, 8.962], [7.18, 8.224, 3.754], [9.364, 2.699, 0.999], [5.714, 6.094, 8.805], [6.271, 1.792, 3.059], [6.665, 2.566, 4.39], [10.247, 4.574, 7.015], [5.003, 9.346, 4.4], [7.534, 2.951, 5.876], [6.267, 4.67, 8.275], [6.802, 0.316, 7.246], [4.133, 0.281, 5.277], [4.574, 4.866, 9.118], [5.242, 5.002, 5.215], [3.086, 8.785, 2.593], [5.117, 7.485, 2.598], [6.414, 0.879, 1.588], [7.205, 9.952, 5.65], [2.915, 9.378, 5.867], [9.364, 8.888, 4.964], [9.682, 7.724, 6.601], [3.162, 6.876, 1.064], [1.327, 2.304, 1.981], [10.157, 6.207, 7.28], [9.081, 6.42, 4.004], [5.855, 3.445, 5.618], [9.47, 5.161, 8.438], [0.423, 2.632, 4.233], [10.2, 3.634, 8.52], [8.978, 4.324, 2.789], [2.661, 7.786, 6.143], [5.898, 7.766, 8.583], [3.459, 3.205, 1.076], [7.767, 1.893, 7.279], [2.888, 0.67, 1.434], [9.448, 8.825, 7.986], [3.89, 3.383, 9.63], [0.01, 0.095, 8.084], [8.607, 8.363, 0.655], [9.774, 8.587, 2.971], [0.695, 4.851, 4.239], [6.552, 3.276, 7.302], [0.239, 7.536, 8.12]], "N": [[6.534, 7.437, 2.756], [8.676, 5.683, 2.781], [4.016, 5.223, 4.441], [8.114, 6.944, 0.431], [3.832, 4.195, 2.039], [8.649, 10.063, 5.409], [8.68, 8.025, 3.878], [8.862, 1.589, 0.195], [0.726, 1.658, 3.187], [0.297, 2.056, 5.636], [2.473, 0.265, 5.303], [8.463, 3.408, 1.796], [2.618, 10.106, 2.7], [6.447, 9.138, 4.632], [8.326, 5.86, 5.186], [1.814, 0.249, 0.405], [9.826, 8.642, 1.578], [2.74, 2.156, 1.765], [4.422, 6.601, 1.705], [0.434, 6.241, 4.21], [6.239, 4.907, 1.68], [5.526, 6.366, 5.687], [1.743, 3.81, 4.567], [7.952, 9.469, 0.037], [4.287, 8.334, 3.469], [0.567, 3.103, 1.035], [0.442, 9.056, 4.077], [2.43, 8.015, 1.532], [9.806, 3.901, 3.948]], "Si": [[1.11, 8.94, 0.673], [3.37, 3.795, 3.724], [4.712, 2.055, 4.532], [3.064, 2.265, 8.038], [2.448, 7.722, 8.184], [4.752, 0.121, 0.71], [4.427, 9.096, 8.919], [1.34, 3.916, 9.908], [8.891, 4.266, 5.555], [1.607, 0.684, 9.025], [2.811, 5.834, 9.595], [1.383, 3.225, 6.412], [1.509, 0.265, 3.862], [4.645, 0.579, 7.263], [6.739, 3.21, 1.671], [7.476, 9.076, 8.575], [3.978, 6.811, 5.104], [9.461, 0.969, 6.404], [9.32, 1.819, 8.785], [7.385, 6.22, 1.829], [6.478, 6.807, 7.005], [7.783, 6.141, 9.169], [5.612, 2.133, 10.001], [0.943, 7.551, 5.226]]}}, "run_times": ["melt and quenches on learned NEPs in LAMMPS, and an anneal on PET-MAD-S 1.6, 6 runs (100 atoms): 2,922 to 7,096 s each on 4 vCPUs (AMD EPYC, Intel Xeon).", "r²SCAN+rVV10 relaxation in VASP, 5 runs (100 atoms): 407 to 1,134 s each on 16 vCPUs (AMD EPYC, Intel Xeon).", "r²SCAN response to a field in VASP, 3 runs (100 atoms): 731 to 1,610 s each on 16 vCPUs (AMD EPYC, Intel Xeon).", "r²SCAN+rVV10 force constants in VASP, with no result: 241 s on 16 vCPUs (Intel Xeon).", "r²SCAN+rVV10 elastic constants in VASP, 5 runs (100 atoms): 603 to 1,476 s each on 16 vCPUs (AMD EPYC).", "HSE06 levels in VASP, 4 runs (100 atoms): 79 to 147 s each on 16 vCPUs (AMD EPYC, Intel Xeon).", "r²SCAN optical spectrum in VASP, 4 runs (100 atoms): 237 to 489 s each on 16 vCPUs (AMD EPYC, Intel Xeon).", "r²SCAN+rVV10 force constants in VASP, 2 runs (100 atoms): 388 to 409 s each on 16 vCPUs (Intel Xeon).", "r²SCAN response to a field in VASP, with no result: 3,175 s on 16 vCPUs (AMD EPYC)."]}